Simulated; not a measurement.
{"formula": "PdTi3Se6", "space_group": "R-3", "property": "relaxed structure and formation energy", "method": {"name": "r²SCAN", "program": "dft", "known_error": "On compounds other than oxides and halides in our tests, it missed measured formation enthalpies by 0.06 eV per atom and volumes by 1.6% on average. Its competing phases and elements may have used any of our builds. Put on one zero, their energies agreed within 0.13 meV per atom in nine of ten, but about one magnetic run in fifty ended in another state."}, "notes": ["A learned potential took the relaxation's first steps, and DFT finished it. No distortion of lower symmetry was looked for, except any that an order of spins or orbitals brings, so the crystal may be unstable against one.", "The hull is built from a list of measured and predicted phases of these elements, in the same method. Most of those were relaxed by a learned potential and then loosely by DFT, which in a few left the potential's cell as it was.", "In our tests the cohesive energies of 22 transition metals missed by 0.4 eV per atom on average, and a compound carries its elements' errors in proportion.", "The states at the Fermi level are averaged over about 0.1 eV.", "A label such as Ti1 counts that element's sites, in the structure's order.", "Our list of phases has no other structure of this formula, so none was compared."], "values": {"formation_energy_eV_per_atom": -1.167, "energy_above_hull_meV_per_atom": 9, "cohesive_energy_eV_per_atom": 4.5, "band_gap_eV": 0.0, "states_at_fermi_level_per_eV_per_atom": 0.32, "unenhanced_sommerfeld_coefficient_mJ_per_K2_per_mol_of_atoms": 0.75, "density_g_per_cm3": 5.8, "volume_Å3_per_atom": 20.72, "magnetic_order": "none", "dimensions_of_bonding": 3, "is_polar": false, "nearest_neighbours_Å": {"Ti–Se": 2.56, "Pd–Se": 2.64}, "neighbours": {"Pd": "6 Se at 2.64 Å and 2 Ti at 3.08 Å [PdSe₆ octahedron]", "Ti1": "6 Se at 2.56 Å [TiSe₆ octahedron]", "Ti2": "6 Se (3 at 2.56 and 3 at 2.59 Å) and 1 Pd at 3.08 Å [TiSe₆ octahedron]", "Se": "3 Ti (2 at 2.56 and 1 at 2.59 Å) and 1 Pd at 2.64 Å"}, "shortest_distances_of_other_pairs_Å": {"Ti–Ti": 3.59}, "lowest_mixture_of_other_formulas": [{"formula": "TiSe2", "space_group": "P-3m1", "share_of_atoms": 0.859, "formation_energy_eV_per_atom": -1.297, "structure_is_from": "the Materials Project"}, {"formula": "TiPd5", "space_group": "Cmmm", "share_of_atoms": 0.083, "formation_energy_eV_per_atom": -0.491, "structure_is_by_analogy": true}, {"formula": "Pd17Se15", "space_group": "Pm-3m", "share_of_atoms": 0.059, "formation_energy_eV_per_atom": -0.375, "structure_is_from": "the Materials Project"}], "energy_above_that_mixture_meV_per_atom": 9}, "structure": {"cell": {"a": 6.213, "c": 18.597}, "sites": [["Pd", "3a", 0, 0, 0], ["Ti", "3b", 0, 0, 0.5], ["Ti", "6c", 0, 0, 0.1655], ["Se", "18f", 0.0007, 0.3397, 0.915]], "relaxed_in": "r²SCAN", "before_relaxation": {"source": "a calculated one from the Open Quantum Materials Database", "space_group": "R-3", "cell": {"a": 6.166, "c": 18.675}, "sites": [["Pd", "3a", 0, 0, 0], ["Ti", "3b", 0, 0, 0.5], ["Ti", "6c", 0, 0, 0.1638], ["Se", "18f", 0.002, 0.3448, 0.9163]]}}, "notes_on_the_results": {"notes": ["Through its 6 Se, Pd shares faces with 2 Ti, and corners with 12 Ti. Through its 6 Se, Ti1 shares edges with 6 Ti, and corners with 6 Pd. Through its 6 Se, Ti2 shares a face with 1 Pd, edges with 6 Ti, and corners with 3 Pd.", "The formation energy is relative to fcc Pd (ferromagnetic in r²SCAN, unlike the real metal; the moments lower that metal by about 10 meV per Pd atom), ω-Ti (lower in r²SCAN than its usual form) and trigonal Se.", "The relaxed crystal is itself among the listed phases, one from OQMD.", "No lower state came from starting with parallel or opposed spins."]}, "run_times": {"relaxation_and_ground_state": ["The learned potential PET-MAD, first guess at the structure, which DFT may not use (10 atoms): 16 s on 4 vCPUs (AMD EPYC).", "r²SCAN single point, 3 runs (10 atoms): from 10 s (196 k-points, light settings) to 13 s (4×4×4 k-mesh, spin-polarised) on 4 vCPUs (AMD EPYC), summing to 34 s.", "r²SCAN single point, 9 runs: from 7 s (10 atoms, 196 k-points, spin-polarised, light settings) to 39 s (20 atoms, 100 k-points, spin-polarised, light settings) on 16 vCPUs (AMD EPYC), summing to 2.0 min.", "r²SCAN relaxation (10 atoms, 200 k-points, 6 steps): 12 s on 16 vCPUs (AMD EPYC).", "r²SCAN single point with band energies (10 atoms, 245 k-points, bands at 246 k-points): 17 s on 16 vCPUs (AMD EPYC).", "Together these used 43 vCPU-minutes."]}}